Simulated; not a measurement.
{"formula": "CrGe", "space_group": "Amm2", "property": "magnetic moments under pressure", "method": {"name": "r²SCAN, from cells of slightly less and more volume with the shape and atoms relaxed, at 0 K", "program": "dft", "known_error": "In our tests of r²SCAN on three strongly magnetic metals, the net moment's fall with pressure was within 12% of the measured one in two of them, but three times too small in YFe₂, and in 29 crystals whose d ln m/d ln V was 1 or more, another meta-GGA found no magnetic order in half, and typically differed by a factor of two in the rest."}, "notes": ["r²SCAN can give V, Cr or Mn moments that are too large, or that the real metal lacks, and may then make it far too soft. In one test, on ten metals in which a third or more of the atoms were of those elements and had at least 1 μB, three bulk moduli were 24 to 43% below the measured ones, and the rest within 18%.", "The remaining notes are on the crystal's structure and ground state.", "r²SCAN puts the magnetic metals Cr, Fe and Co too low in energy beside many of their compounds, so one that has been made can seem unstable, most of all where that element is among its competing phases.", "r²SCAN can give a metal moments that are too large, or that the real one lacks, and can choose the wrong order."], "caution": "The crystal's structure or ground state is in some doubt; see the notes after the results.", "values": {"log_moment_slope_with_log_volume": 2.2, "hydrostatic_bulk_modulus_GPa": 81.0}, "structure": {"cell": {"a": 4.158, "b": 9.142, "c": 5.114}, "sites": [["Cr", "2a", 0, 0, 0], ["Cr", "4d", 0, 0.2426, 0.217], ["Ge", "2a", 0, 0, 0.5029], ["Ge", "4e", 0.5, 0.1634, 0.9613]], "relaxed_in": "r²SCAN", "starting_structure": "a calculated one from the Alexandria database"}, "ground_state": {"method": "r²SCAN", "program": "dft", "energy_above_hull_meV_per_atom": 57, "magnetic_order": "antiferromagnetic", "kind_of_order_is_decided_in_this_method": false}, "notes_on_the_results": {"notes": ["With 2% less and more volume (steps of 0.02 in ln V), and the shape and atoms relaxed, in the same magnetic order, the pressure changes by +1.69 and −1.55 GPa, which is a bulk modulus of 81.0 GPa. Each 1% of volume changes a by 0.27%, b by 0.41% and c by 0.32%.", "The integral of the spin density's size, which is 1.45 μB per atom, changes by −4.57% when squeezed and by +4.22% when stretched, so d ln m/d ln V is 2.20.", "The remaining notes are on the crystal's structure and ground state.", "The crystal's relaxation began in space group P6/mmm with 6 atoms in the primitive cell, and didn't keep that symmetry.", "The magnetic order is undecided, since the lowest states are too close to rank with confidence.", "A non-collinear magnetic order, of which none was calculated, is likely to be lower."]}, "run_times": {"this_property": ["r²SCAN relaxation in a fixed cell, 6 runs (12 atoms, 448 k-points, spin-polarised): from 23 s (1 step) to 50 s (4 steps) on 16 vCPUs (AMD EPYC), summing to 3.7 min."]}}